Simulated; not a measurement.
{"formula": "RuRhP", "space_group": "F-43m", "property": "plasma frequency and Fermi velocity", "method": {"name": "r²SCAN", "program": "The DFT code and BoltzTraP2 26.3.1", "known_error": "In our tests on 28 metals, its plasma frequencies missed the measured ones by 13% in the median and were mostly too high, most of all in the magnets Fe and FeSn, at 1.7 and 2.6 times the measured."}, "notes": ["BoltzTraP2 interpolated the bands from 165 irreducible k-points. The sums over the Fermi surface are at 300 K, without spin–orbit coupling. The plasma frequency is Drude's, unscreened. All electrons are taken to have one mean free path λ, which isn't calculated. Correlations that make electrons heavier are left out."], "values": {"plasma_frequency_eV": 7.48, "rms_fermi_velocity_1e5_m_per_s": 5.66, "resistivity_times_mean_free_path_1e-16_ohm_m2": 5.72}, "structure": {"cell": {"a": 5.51}, "sites": [["Ru", "4a", 0, 0, 0], ["Rh", "4b", 0.5, 0.5, 0.5], ["P", "4c", 0.25, 0.25, 0.25]], "relaxed_in": "r²SCAN", "starting_structure": "a calculated one from the Alexandria database"}, "ground_state": {"method": "r²SCAN", "program": "dft", "energy_above_hull_meV_per_atom": 49, "magnetic_order": "none"}, "notes_on_the_results": {"notes": ["On their own k-mesh, these sums have 0.93 states per eV and atom at the Fermi level."]}, "run_times": {"this_property": ["r²SCAN single point with band energies, 3 runs (3 atoms, 1,024 k-points): from 7 s (bands at 72 k-points) to 13 s (bands at 320 k-points) on 4 vCPUs (AMD EPYC), summing to 29 s.", "BoltzTraP2, band interpolation and Boltzmann transport, 2 runs (3 atoms, 6 bands): 11 s (72 irreducible k-points) and 12 s (165 irreducible k-points) on 4 vCPUs (Intel Xeon).", "Together these used 3.5 vCPU-minutes."]}}